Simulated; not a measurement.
{"formula": "Gd3Os", "space_group": "Pnma", "property": "Bader charges", "method": {"name": "r²SCAN, with Bader's analysis of the density", "program": "our DFT code", "known_error": "In our tests on over 100 crystals, our DFT code's and VASP's mean charges of an element differed by 0.01 e in the median, and by about 0.3 e at most, in perchlorates, where our DFT code's match a calculation with all the electrons."}, "notes": ["Sites are numbered by element in the order of the structure's list, and are given only where an element's atoms differ by 0.05 e or more.", "A Bader charge is not an oxidation state: in a salt it's usually smaller, and in an alloy it also counts how the atoms share the space.", "Our own script averages the atoms' charges, and gives any maximum of the density on a bond between two like atoms of a non-metal or metalloid to those atoms.", "Electrons between the atoms, as in an electride, count as an atom's unless the density has a maximum there.", "The values leave out spin–orbit coupling.", "The remaining notes are on the crystal's structure and ground state.", "r²SCAN can choose the wrong magnetic order in a metal."], "caution": "The crystal's structure or ground state is in some doubt; see the notes after the results.", "structure": {"cell": {"a": 7.406, "b": 9.199, "c": 6.417}, "sites": [["Gd", "4c", 0.0447, 0.25, 0.1308], ["Gd", "8d", 0.1744, 0.0638, 0.6693], ["Os", "4c", 0.3871, 0.25, 0.9619]], "relaxed_in": "r²SCAN", "starting_structure": "a calculated one from the Open Quantum Materials Database"}, "values": {"mean_charges_e": {"Gd": 0.9, "Os": -2.69}, "charges_of_unlike_sites_e": {"Gd1": 0.83, "Gd2": 0.93}, "mean_basin_volumes_Å3": {"Gd": 24.3, "Os": 36.4}}, "ground_state": {"method": "r²SCAN", "program": "our DFT code", "energy_above_hull_meV_per_atom": 0, "magnetic_order": "antiferromagnetic", "kind_of_order_is_decided_in_this_method": false}, "notes_on_the_results": {"notes": ["The remaining notes are on the crystal's structure and ground state.", "The magnetic order is undecided, since the lowest states are too close to rank with confidence.", "A non-collinear magnetic order, of which none was calculated, is likely to be lower.", "In its magnetic order, a distortion strains the crystal by up to 0.4% and shifts atoms by up to 0.02 Å, which is averaged out in the structure that is given."]}, "run_times": {"this_property": ["Our DFT code, r²SCAN single point with Bader charges (16 atoms, 200 k-points, spin-polarised): 4.4 min on 16 vCPUs (AMD EPYC)."]}}